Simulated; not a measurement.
{"formula": "Tl2CuUBr8", "space_group": "P2/m", "property": "band gap", "method": {"name": "HSE06, without phonons or spin–orbit coupling", "program": "dft", "known_error": "We have no test on such magnets, and in our tests on four magnetic dioxides of actinides HSE06 missed the measured gap by 0.3 eV on average."}, "notes": ["Whether the gap is direct is judged in the zone of the magnetic cell, which is twice as large as the crystal's primitive cell and folds its bands.", "Spin–orbit coupling, which is left out, may narrow this gap.", "In our tests on 202 insulators with thallium, it took 0.15 eV off the gap in the median, and up to 1.0.", "The remaining notes are on the crystal's structure and ground state.", "r²SCAN binds monovalent Cu in halides too weakly against divalent Cu and the metal, by 0.3 to 0.5 eV for each Cu atom in our tests against measurement. So it makes the real CuCl, CuBr and CuI unstable, and halides with less Cu too stable.", "The ground state's moments on uranium are the spins alone, without the orbital moments that spin–orbit coupling brings. The real moments on uranium, and their order, may be quite different, or they may vanish.", "r²SCAN+U can choose the wrong magnetic order, or give one to a crystal that really has none."], "caution": "The crystal's structure or ground state is in some doubt; see the notes after the results.", "structure": {"cell": {"a": 6.903, "b": 9.576, "c": 6.819, "beta": 96.48}, "sites": [["Tl", "2i", 0, 0.2243, 0], ["Cu", "1g", 0.5, 0, 0.5], ["U", "1h", 0.5, 0.5, 0.5], ["Br", "2m", 0.2098, 0, 0.3081], ["Br", "2n", 0.1499, 0.5, 0.2709], ["Br", "4o", 0.3727, 0.2926, 0.7246]], "relaxed_in": "r²SCAN+U (U = 1 eV on uranium)", "starting_structure": "a calculated one from the Alexandria database"}, "values": {"band_gap_eV": 1.28, "gap_type": "indirect", "least_direct_gap_eV": 1.33, "band_gap_with_spin_orbit_eV": null, "sizes_of_the_largest_moments_within_atomic_spheres_μB": {"U": 1.22}}, "ground_state": {"method": "r²SCAN+U", "program": "dft", "energy_above_hull_meV_per_atom": 95, "band_gap_eV": 0.27, "band_gap_with_spin_orbit_eV": 0.28, "magnetic_order": "antiferromagnetic", "kind_of_order_is_decided_in_this_method": false}, "notes_on_the_results": {"notes": ["HSE06 with spin–orbit coupling isn't set up here for magnets. The change that the coupling makes in r²SCAN+U would leave a gap of 1.29 eV, but what it does to this partly filled shell there needn't hold in HSE06.", "The remaining notes are on the crystal's structure and ground state.", "The magnetic order is undecided, since the lowest states are too close to rank with confidence."]}, "run_times": {"this_property": ["HSE06 single point with band energies, 3 runs (24 atoms, 12 k-points, spin-polarised): from 10 min to 14 min (both of those: bands at 6 k-points) on 32 vCPUs (Intel Xeon), summing to 38 min.", "PBEsol+U single point, 2 runs (24 atoms, 4 k-points, spin-polarised): 18 to 53 s each on 4 vCPUs (Intel Xeon).", "PBEsol+U single point (24 atoms, 4 k-points, spin-polarised): 33 s on 16 vCPUs (Intel Xeon).", "PBEsol+U search for the lowest filling of the orbitals (24 atoms, 4 k-points, spin-polarised, light settings): 2.1 min on 4 vCPUs (Intel Xeon).", "Together these used 20 vCPU-hours."]}}